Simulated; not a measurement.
{"material": "AlN with P on 8.33% of the anion sites, stress-free", "series": ["AlN with n P on anion sites, in a cell of 48 formula units, stress-free: the number n changes", "Wurtzites with 4 P on anion sites, in a cell of 48 formula units, stress-free: the host changes"], "method": "Plane-wave PAW DFT in our DFT code, with static nuclei, in a neutral periodic cell of 48 formula units, Al48P4N44. Structures were searched with the learned potential PET-MAD, which also proposed the steps, and relaxed on r²SCAN+rVV10's forces at the k-point (¼, ¼, ¼). Values in r²SCAN, PBEsol and LDA are each relaxed again in that functional, on its own lattice, and HSE06's are single points on the r²SCAN+rVV10 structures. Energies, gaps and charges are taken on four k-points that include Γ, after a search for lower electronic states, which also tries spin in the main method, and in the others if the gap is narrow. A gap is between the last filled and the first empty level there, a defect's included. The smooth cutoff is centred at 570 eV, or 510 eV in HSE06. The cell's size and c/a are free, and it keeps its hexagonal shape. Coordinations are Hoppe's effective ones, with their weighted bond lengths. The dopants' and vacancies' sites aren't searched again in the reversed state, so it can differ in energy. Uniform reversal is a climbing elastic band on which the columns of atoms along c are held in step. The atoms are otherwise free. A barrier is its top over the starting state. That top wasn't tested for a second unstable direction, so a lower way may lie beside it. The polarisation is half the charge that a reversal moves along c, by Berry phases. Those phases, and the images' and the reversed state's energies, are at (¼, ¼, ¼). The steepest slope is the field along c at which the band's own path would run downhill throughout. Nothing is relaxed in a field, so it only estimates the intrinsic coercive field. Real films switch by nuclei and moving walls, at lower fields. The free path holds no atoms, and its barrier depends on the cell's size. It was searched with PET-MAD, on which its way between the saddles rests. The other methods have only the saddle that is highest in the main one.", "known_errors": ["The checks against measurements give mean differences, for r²SCAN+rVV10 unless another method is named. Our marks were set beforehand. A value's is in brackets, and changes between compositions or stresses have to be within 50% of their size, with 80% going the right way.", "The polarisation, against the remanent one of AlScN, AlBN, AlYN, AlGdN, GaScN and ZnMgO films: 7% off on 15 values (mark 10%); the changes are 37% off; 6 of 6 go the right way. This met our marks.", "The steepest slope of a uniform reversal's energy against its polarisation, in stress-free cells, against alloy films' coercive fields: 4.0 times as large on 9 values (mark 50%). This missed our marks. In clamped AlScN it's 6 times. Films switch by nuclei and moving walls.", "That slope's relative changes, against those of coercive fields: the changes are 39% off; 12 of 14 go the right way. This met our marks.", "Barriers have no measured values. Other dopants weren't checked, nor the effects of vacancies.", "VASP's r²SCAN+rVV10 differs by 1% on 6 barriers (of 228 meV per formula unit on average).", "In undoped crystals, on 24 barriers (of 409 meV per formula unit on average), the differences from the RPA are 3% for r²SCAN+rVV10, 4% for r²SCAN, 8% for PBEsol, 4% for LDA and 2% for HSE06.", "The free path is searched twice, the second time harder, and the lower sound one is kept. ", "Our DFT code warns that the Berry phases' mesh is coarse, but 2×2×4 k-points changed 7 polarisations by 0.2% at most.", "Another quasi-random arrangement of the dopants changed 12 uniform barriers by 4% on average, and 19 meV per formula unit at most."], "starting_state": {"r²SCAN+rVV10": {"a_A": 3.167, "c_A": 5.066, "c_over_a": 1.6, "mean_u": 0.3824, "least_and_most_buckling_of_a_column_A": [0.21, 0.67], "volume_per_cation_site_A3": 22.0, "by_element": {"Al": {"coordination": 3.8, "bond_A": 1.909, "bader_charge_e": 2.48}, "N": {"coordination": 4.0, "bond_A": 1.903, "bader_charge_e": -2.49}, "P": {"coordination": 4.2, "bond_A": 2.261, "bader_charge_e": -2.37}}}, "gap_eV": {"r²SCAN+rVV10": 4.01, "HSE06": 4.62}}, "uniform_reversal": {"by the layered hexagonal structure": {"motion": "Each buckled layer flattens, and buckles the other way.", "barrier_meV_per_formula_unit": {"r²SCAN+rVV10": 357.1, "r²SCAN": 365.0, "PBEsol": 316.6, "LDA": 320.7, "HSE06": 357.3}, "polarisation_uC_per_cm2": {"r²SCAN+rVV10": 127.1, "r²SCAN": 127.0, "PBEsol": 126.1, "LDA": 128.2}, "steepest_slope_as_a_field_there_and_back_MV_per_cm": {"r²SCAN+rVV10": [41.3, 41.2], "r²SCAN": [41.8, 41.8], "PBEsol": [36.7, 36.7], "LDA": [37.7, 37.7]}, "reversed_state's_energy_meV_per_formula_unit": {"r²SCAN+rVV10": 0.0, "r²SCAN": 0.0, "PBEsol": 0.0, "LDA": 0.0}, "r²SCAN+rVV10": {"anions'_mean_travel_against_the_cations_A": 1.192, "effective_charge_of_an_anion_over_that_travel_e": -2.93, "images": {"charge_switched_uC_per_cm2": [0.0, 7.1, 16.8, 31.0, 52.5, 84.0, 127.0, 170.0, 201.9, 223.3, 237.4, 247.2, 254.3], "energy_meV_per_formula_unit": [0.0, 21.2, 74.9, 152.3, 244.3, 324.8, 357.6, 325.4, 243.8, 152.0, 74.9, 21.3, 0.0], "largest_force_left_eV_per_A": 0.05}}, "top": {"r²SCAN+rVV10": {"a_A": 3.334, "c_A": 4.345, "c_over_a": 1.303, "mean_u": 0.4999, "least_and_most_buckling_of_a_column_A": [0.0, 0.0], "volume_per_cation_site_A3": 20.92, "by_element": {"Al": {"coordination": 4.2, "bond_A": 1.961, "bader_charge_e": 2.51}, "N": {"coordination": 4.2, "bond_A": 1.948, "bader_charge_e": -2.51}, "P": {"coordination": 5.0, "bond_A": 2.202, "bader_charge_e": -2.47}}}, "gap_eV": {"r²SCAN+rVV10": 3.24, "HSE06": 3.86}}}}, "lowest_free_path_found": {"search": "PET-MAD relaxed 10 paths, towards 1 reversed state. The one that was kept, by its r²SCAN+rVV10 top, began as the route by the layered hexagonal structure, taken by single columns. It has 20 high summits in PET-MAD, of which r²SCAN+rVV10 refined 1.", "barrier_meV_per_formula_unit": {"r²SCAN+rVV10": 85.7, "r²SCAN": 82.6, "PBEsol": 83.8, "LDA": 86.8, "HSE06": 83.4}, "r²SCAN+rVV10": {"barrier_eV_per_cell": 4.11, "barrier_over_the_lowest_uniform_one": 0.24, "columns_at_the_top": {"under a fifth of the way": 17, "on their way": 2, "over four fifths of the way": 5}}, "top": {"r²SCAN+rVV10": {"a_A": 3.178, "c_A": 5.117, "c_over_a": 1.61, "mean_u": 0.4401, "least_and_most_buckling_of_a_column_A": [-0.69, 0.69], "volume_per_cation_site_A3": 22.38, "by_element": {"Al": {"coordination": 3.7, "bond_A": 1.903, "bader_charge_e": 2.48}, "N": {"coordination": 3.9, "bond_A": 1.897, "bader_charge_e": -2.5}, "P": {"coordination": 4.1, "bond_A": 2.261, "bader_charge_e": -2.37}}}, "gap_eV": {"r²SCAN+rVV10": 3.54, "HSE06": 4.11}}}, "changes": {"from": "AlN, stress-free", "the barrier to uniform reversal by the layered hexagonal structure, in meV per formula unit": {"r²SCAN+rVV10": 130.9, "r²SCAN": 130.2, "PBEsol": 122.1, "LDA": 126.6, "HSE06": 133.7, "methods_agree_on_the_sign": "yes"}, "the barrier on the lowest free path found, in meV per formula unit": {"r²SCAN+rVV10": -9.3, "r²SCAN": -8.8, "PBEsol": -8.7, "LDA": -9.2, "HSE06": -8.6, "methods_agree_on_the_sign": "yes"}, "the polarisation that reverses by the layered hexagonal structure, in μC/cm²": {"r²SCAN+rVV10": -7.9, "r²SCAN": -7.7, "PBEsol": -7.7, "LDA": -7.8, "methods_agree_on_the_sign": "yes"}}, "r²SCAN+rVV10_structure_at_the_top_by_the_layered_hexagonal_structure": {"cell_A": [[10.002, 0.0, 0.0], [0.0, 11.55, 0.0], [0.0, 0.0, 8.691]], "fractional_positions": {"Al": "0.0033 0.0050 0.9706; 0.1462 0.2634 0.9707; 0.0008 0.1726 0.2206; 0.1686 0.4179 0.2206; 0.0033 0.0050 0.4706; 0.1462 0.2634 0.4707; 0.0008 0.1726 0.7206; 0.1686 0.4179 0.7206; 0.9981 0.4988 0.9706; 0.1659 0.7441 0.9706; 0.0205 0.6532 0.2206; 0.1633 0.9117 0.2206; 0.9981 0.4988 0.4706; 0.1659 0.7441 0.4706; 0.0205 0.6532 0.7206; 0.1633 0.9117 0.7206; 0.3333 0.9670 0.9707; 0.5205 0.2635 0.9706; 0.3333 0.1645 0.2206; 0.4981 0.4179 0.2206; 0.3333 0.9670 0.4707; 0.5205 0.2635 0.4706; 0.3333 0.1645 0.7206; 0.4981 0.4179 0.7206; 0.3333 0.5012 0.9706; 0.5008 0.7441 0.9706; 0.3333 0.6653 0.2206; 0.5033 0.9117 0.2206; 0.3333 0.5012 0.4706; 0.5008 0.7441 0.4706; 0.3333 0.6653 0.7206; 0.5033 0.9117 0.7206; 0.6633 0.0050 0.9706; 0.8333 0.2513 0.9706; 0.6659 0.1726 0.2206; 0.8333 0.4154 0.2206; 0.6633 0.0050 0.4706; 0.8333 0.2513 0.4706; 0.6659 0.1726 0.7206; 0.8333 0.4154 0.7206; 0.6686 0.4988 0.9706; 0.8333 0.7522 0.9706; 0.6462 0.6532 0.2206; 0.8333 0.9496 0.2206; 0.6686 0.4988 0.4706; 0.8333 0.7522 0.4706; 0.6462 0.6532 0.7206; 0.8333 0.9496 0.7206", "N": "0.0079 0.0094 0.2206; 0.1610 0.2564 0.2206; 0.9952 0.1705 0.4706; 0.1658 0.4234 0.4706; 0.0079 0.0094 0.7206; 0.1610 0.2564 0.7206; 0.9952 0.1705 0.9706; 0.1658 0.4234 0.9706; 0.0009 0.4933 0.2206; 0.1715 0.7461 0.2206; 0.0056 0.6602 0.4706; 0.1587 0.9073 0.4706; 0.0009 0.4933 0.7206; 0.1715 0.7461 0.7206; 0.0056 0.6602 0.9706; 0.1587 0.9073 0.9706; 0.3333 0.9828 0.2206; 0.5056 0.2565 0.2206; 0.5009 0.4234 0.4706; 0.3333 0.9828 0.7206; 0.5056 0.2565 0.7206; 0.5009 0.4234 0.9706; 0.3333 0.5003 0.2206; 0.4952 0.7461 0.2206; 0.3333 0.6656 0.4706; 0.5079 0.9073 0.4706; 0.3333 0.5003 0.7206; 0.4952 0.7461 0.7206; 0.3333 0.6656 0.9706; 0.5079 0.9073 0.9706; 0.6587 0.0094 0.2206; 0.8333 0.2511 0.2206; 0.6715 0.1706 0.4706; 0.8333 0.4164 0.4706; 0.6587 0.0094 0.7206; 0.8333 0.2511 0.7206; 0.6715 0.1706 0.9706; 0.8333 0.4164 0.9706; 0.6658 0.4933 0.2206; 0.6611 0.6602 0.4706; 0.8333 0.9338 0.4705; 0.6658 0.4933 0.7206; 0.6611 0.6602 0.9706; 0.8333 0.9338 0.9705", "P": "0.3333 0.1591 0.4706; 0.3333 0.1591 0.9706; 0.8334 0.7575 0.2206; 0.8334 0.7575 0.7206"}}, "run_times": ["one route's r²SCAN+rVV10 relaxations and elastic bands in our DFT code, with starts and steps from PET-MAD (96 atoms): 473 s on 8 vCPUs (AMD EPYC 9755).", "a search for paths with PET-MAD, and its r²SCAN+rVV10 saddles in our DFT code, 2 runs (96 atoms): 2,522 to 4,223 s each on 16 vCPUs (AMD EPYC 9755, Intel Xeon 6975P-C).", "r²SCAN+rVV10 single points in our DFT code, with a search for lower electronic states and Bader charges (96 atoms): 507 s on 8 vCPUs (AMD EPYC 9755).", "the phases, bands and saddle relaxed again in r²SCAN, in our DFT code, with steps from PET-MAD (96 atoms): 271 s on 8 vCPUs (AMD EPYC 9755).", "r²SCAN single points in our DFT code, with a search for lower electronic states (96 atoms): 90 s on 8 vCPUs (AMD EPYC 9755).", "the phases, bands and saddle relaxed again in PBEsol, in our DFT code, with steps from PET-MAD (96 atoms): 316 s on 8 vCPUs (AMD EPYC 9755).", "PBEsol single points in our DFT code, with a search for lower electronic states (96 atoms): 57 s on 8 vCPUs (Intel Xeon 6975P-C).", "the phases, bands and saddle relaxed again in LDA, in our DFT code, with steps from PET-MAD (96 atoms): 280 s on 8 vCPUs (AMD EPYC 9755).", "LDA single points in our DFT code, with a search for lower electronic states (96 atoms): 72 s on 8 vCPUs (AMD EPYC 9755).", "HSE06 single points in our DFT code, with a search for lower electronic states (96 atoms): 29 s on one H100.", "r²SCAN+rVV10 single points in our DFT code, with a search for lower electronic states and Berry phases (96 atoms): 125 s on 8 vCPUs (AMD EPYC 9755).", "r²SCAN single points in our DFT code, with a search for lower electronic states and Berry phases (96 atoms): 137 s on 8 vCPUs (AMD EPYC 9755).", "PBEsol single points in our DFT code, with a search for lower electronic states and Berry phases (96 atoms): 105 s on 8 vCPUs (AMD EPYC 9755).", "LDA single points in our DFT code, with a search for lower electronic states and Berry phases (96 atoms): 92 s on 8 vCPUs (AMD EPYC 9755)."]}